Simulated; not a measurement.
{"material": "amorphous SiO₂/largely crystalline HfO₂ with an oxide layer of 75% C and 25% Dy", "family": "dipole layers between amorphous silica and largely crystalline hafnia", "design": {"dopant": "Dy", "codopant": "C", "share": 75}, "added_cations_1e14_per_cm2": {"C": 5.44, "Dy": 1.81}, "method": "Learned potentials made this structure. NEP89 quenched the two films, and PET-MAD relaxed them, and then, with every mass set to 25 u, melted the middle of the stack at 5000 K, held it at 3200 K for 4.5 ps, cooled it to 1400 K in 9 ps and then to 100 K, and relaxed it. r²SCAN in our DFT code at 500 eV (PAW, Γ point, dipole correction) then relaxed it for up to 12 steps, towards 0.12 eV/Å. Atoms tagged 0 stayed where the potentials put them, and those tagged 2 moved as one body. The undoped stacks' and crystalline oxides' values were calculated beforehand in our DFT code, with the same PAW files. A threshold shift is the vacuum step of a blank, which is the same stack with a layer of HfO₂, less this stack's. The learned potential is poor for open 4f shells, so it melted Y in place of Dy, and only the DFT relaxation tells the two apart. There Dy is trivalent, with its 4f electrons held in the core, so their levels are left out of the gap. In trials with C alone, no chain of bonds joined the silica to the hafnia in 12 of 16 cells. The shift of such a cell is that of two separate faces with the oxide between them, and not of a bonded gate stack. About half of the carbon was free CO₂.", "check_against_measurements": "This method missed its check: for six elements, differences between mean shifts were 0.32 V off, where 0.25 was allowed and predicting no change gives 0.44. That supports a large change's direction, and not its size. The other quantities are unchecked. No measured shift was compared for C. Measured with Dy alone, in other stacks: about −0.25 V from a 1 nm cap, of which an unknown share reached the interface (Van Elshocht et al., Journal of Vacuum Science and Technology B 27, 209, 2009).", "limits": "There is no silicon channel, gate metal or fixed charge, and the layer was put at the interface by hand. The potentials have no explicit long-range electrostatics. PET-MAD's energies favour large dipoles more than r²SCAN's do, so it probably exaggerates differences between layers. The slab's free faces can set its gap. The melt's height is fixed by an assumed volume for each oxide, which the added thickness mostly repeats.", "note": "This is one small glass. Its step scatters from glass to glass by 0.6 to 1.2 V, depending on the layer, so only the mean of many is a prediction. A state's shares are as our DFT code divides it among the atoms, and another division would give other shares.", "caution": "Some of these results are doubtful; see the notes after them.", "zero_of_the_shifts": "The blank only adds HfO₂ to HfO₂, which should shift nothing, yet its vacuum step lies 0.26 ± 0.05 V from that of the stack with no layer, for an unknown cause. So the zero of these shifts is unsure by about that much, and those from the blank were mostly more negative than the measured ones.", "r2SCAN": {"vacuum_step_hafnia_less_silica_eV": -0.913, "slab_gap_eV": 4.597, "highest_filled_state_shares": {"O": 0.95, "Si": 0.0, "Hf": 0.05, "Dy": 0.0, "C": 0.0}, "lowest_empty_state_shares": {"O": 0.4, "Si": 0.0, "Hf": 0.59, "Dy": 0.0, "C": 0.0}, "threshold_shift_V": -0.363, "largest_force_left_eV_per_angstrom": 0.562, "dopants": {"C": {"effective_coordination_number": 2.46, "oxygen_bond_angstrom": 1.224, "share_of_its_oxygens_on_Si": 0.13, "share_of_its_oxygens_on_Hf": 0.4}, "Dy": {"effective_coordination_number": 5.45, "oxygen_bond_angstrom": 2.287, "share_of_its_oxygens_on_Si": 0.3, "share_of_its_oxygens_on_Hf": 0.5}}, "Si_O_Si_bridges": 46, "oxygens_on_one_Si": 4, "O_O_bonds": 0}, "structure_from_the_learned_potentials": {"cell_angstrom": [10.5, 10.5, 30.0], "elements": "O O O O O O Si O Si Si Si O O O O O Si Si Si O O O O O O Si Si Si O O O Si O O O O Si O O O O Si O O O O Si Si O O Si Si O O Si O O O O O Si Si Si Si O O O Si O O O Si O O Hf O O Hf Hf Hf O O O Hf O O O O Hf O O O Hf O O Hf O O O O Hf O Hf O O Hf O O O O O O Hf Hf Hf O Hf Hf O O O Hf Hf O Hf O O O Hf O Hf O O O O O O O O Hf Hf O O Hf Dy C O O C O O O O C C O O Dy O O C O O O O C O", "tags": "01000110010010111010110110011101111010000110111101110000110000011010101022221112112112212212212122211122122221112211111112221112121121212122221111111111111111111111111", "positions_angstrom": [[2.609, 7.785, 8.175], [3.329, 6.427, 17.482], [5.663, 5.964, 8.392], [4.306, 8.141, 6.226], [8.296, 1.01, 6.063], [7.636, 8.043, 11.961], [8.535, 1.558, 11.634], [8.242, 5.737, 7.387], [5.286, 4.387, 8.326], [9.7, 4.302, 11.543], [10.488, 8.053, 6.341], [6.395, 3.799, 7.316], [1.89, 4.372, 9.738], [2.153, 3.563, 5.607], [5.523, 3.822, 9.759], [1.005, 9.623, 9.594], [1.791, 5.556, 10.827], [8.825, 5.439, 5.9], [1.255, 8.083, 9.048], [3.838, 4.085, 7.664], [4.908, 1.327, 10.161], [3.361, 5.672, 11.201], [0.274, 1.742, 5.896], [7.182, 2.256, 11.041], [5.762, 9.473, 13.065], [6.728, 1.001, 6.393], [0.624, 3.317, 6.141], [4.643, 5.12, 12.032], [7.705, 6.818, 9.704], [9.541, 0.788, 10.618], [6.477, 1.127, 8.021], [5.723, 0.234, 9.222], [0.649, 5.013, 11.907], [6.539, 9.894, 10.397], [4.947, 3.484, 12.059], [6.797, 8.0, 7.411], [0.735, 3.385, 9.239], [1.538, 8.068, 5.823], [9.853, 0.628, 8.091], [2.889, 5.972, 6.151], [6.051, 10.086, 5.97], [4.029, 6.328, 14.838], [1.144, 1.833, 9.531], [4.785, 4.361, 5.247], [6.427, 8.958, 15.744], [4.303, 7.954, 14.765], [5.34, 9.283, 14.632], [0.163, 0.526, 9.482], [9.567, 6.902, 5.603], [9.846, 3.822, 9.983], [6.98, 9.546, 11.962], [7.46, 6.558, 11.283], [9.976, 4.324, 5.571], [4.895, 9.647, 8.291], [7.15, 6.618, 8.204], [6.222, 2.207, 5.41], [6.988, 5.916, 17.541], [1.266, 7.003, 10.267], [7.487, 4.775, 5.138], [0.604, 3.731, 7.695], [3.409, 4.463, 6.13], [5.507, 8.925, 6.973], [6.265, 3.812, 5.696], [5.628, 2.643, 10.826], [5.978, 5.973, 11.649], [0.049, 7.833, 7.992], [9.324, 2.864, 12.298], [2.859, 7.511, 6.591], [8.546, 5.43, 11.767], [9.984, 9.557, 5.992], [7.957, 0.27, 12.483], [9.77, 0.587, 6.484], [8.88, 3.578, 22.848], [1.888, 8.829, 22.855], [7.131, 10.243, 23.334], [3.631, 1.183, 24.863], [0.165, 4.726, 21.207], [3.57, 0.676, 19.374], [1.888, 3.252, 20.695], [5.382, 2.33, 24.436], [0.123, 7.443, 21.044], [3.656, 7.412, 21.09], [3.636, 8.874, 24.814], [0.222, 0.643, 19.414], [5.142, 5.68, 15.799], [1.884, 6.108, 23.046], [7.134, 6.434, 24.858], [9.005, 7.225, 19.158], [7.132, 4.993, 23.332], [1.883, 3.58, 22.851], [8.884, 10.084, 19.326], [5.386, 3.576, 22.85], [3.632, 10.242, 23.337], [7.204, 7.478, 20.943], [8.882, 8.827, 22.852], [7.362, 6.005, 19.489], [0.134, 6.434, 24.86], [5.381, 0.856, 23.048], [7.133, 1.184, 24.858], [1.752, 0.182, 12.33], [0.219, 6.01, 19.527], [0.153, 10.428, 17.129], [8.882, 2.331, 24.433], [3.634, 3.625, 24.808], [1.904, 4.653, 19.308], [1.885, 7.578, 24.438], [1.883, 0.857, 23.047], [0.132, 1.185, 24.861], [3.635, 6.432, 24.859], [5.446, 9.645, 19.072], [7.611, 1.165, 17.543], [3.695, 4.652, 21.202], [0.133, 10.244, 23.336], [3.633, 4.993, 23.332], [8.936, 8.6, 20.734], [5.368, 7.012, 19.28], [5.375, 3.232, 20.654], [3.563, 5.957, 19.626], [7.089, 4.67, 21.134], [10.47, 1.731, 14.942], [4.861, 2.114, 16.157], [5.384, 7.58, 24.434], [1.883, 2.33, 24.436], [0.132, 8.875, 24.811], [5.391, 8.494, 20.775], [3.679, 9.967, 21.102], [7.326, 2.174, 20.534], [8.883, 0.854, 23.046], [1.901, 8.579, 20.781], [5.381, 8.828, 22.849], [6.961, 0.491, 19.395], [7.043, 9.978, 21.199], [5.384, 6.105, 23.043], [0.043, 2.158, 20.795], [7.13, 8.876, 24.808], [3.625, 2.143, 20.904], [7.133, 3.627, 24.81], [3.838, 0.387, 17.16], [0.13, 3.626, 24.807], [0.133, 4.994, 23.333], [8.884, 7.58, 24.437], [8.884, 6.106, 23.046], [0.182, 9.996, 21.175], [8.927, 3.399, 20.758], [5.964, 3.982, 16.992], [2.241, 6.233, 16.767], [8.984, 4.71, 19.283], [8.089, 3.23, 16.942], [10.425, 9.475, 16.503], [4.126, 5.502, 13.501], [9.453, 2.143, 18.35], [10.208, 8.537, 15.873], [2.48, 6.189, 15.445], [0.679, 2.547, 15.366], [4.428, 0.931, 16.182], [5.196, 4.427, 19.034], [1.901, 7.153, 19.391], [5.6, 7.483, 17.102], [1.857, 9.865, 19.211], [5.325, 1.753, 19.144], [2.029, 1.283, 12.566], [1.906, 1.855, 19.108], [1.093, 6.1, 17.184], [1.399, 3.348, 15.789], [4.546, 0.204, 15.036], [8.404, 2.187, 17.585], [2.294, 2.385, 12.812]]}, "structure_after_r2SCAN": {"cell_angstrom": [10.5, 10.5, 30.0], "elements": "O O O O O O Si O Si Si Si O O O O O Si Si Si O O O O O O Si Si Si O O O Si O O O O Si O O O O Si O O O O Si Si O O Si Si O O Si O O O O O Si Si Si Si O O O Si O O O Si O O Hf O O Hf Hf Hf O O O Hf O O O O Hf O O O Hf O O Hf O O O O Hf O Hf O O Hf O O O O O O Hf Hf Hf O Hf Hf O O O Hf Hf O Hf O O O Hf O Hf O O O O O O O O Hf Hf O O Hf Dy C O O C O O O O C C O O Dy O O C O O O O C O", "tags": "01000110010010111010110110011101111010000110111101110000110000011010101022221112112112212212212122211122122221112211111112221112121121212122221111111111111111111111111", "positions_angstrom": [[2.609, 7.785, 8.175], [4.142, 6.736, 17.584], [5.663, 5.964, 8.392], [4.306, 8.141, 6.226], [8.296, 1.01, 6.063], [7.71, 8.024, 11.924], [8.588, 1.567, 11.607], [8.242, 5.737, 7.387], [5.286, 4.387, 8.326], [9.718, 4.294, 11.547], [10.488, 8.053, 6.341], [6.395, 3.799, 7.316], [1.931, 4.407, 9.766], [2.153, 3.563, 5.607], [5.511, 3.788, 9.745], [1.033, 9.627, 9.576], [1.818, 5.557, 10.898], [8.825, 5.439, 5.9], [1.263, 8.075, 9.055], [3.838, 4.085, 7.664], [4.938, 1.301, 10.185], [3.337, 5.616, 11.451], [0.274, 1.742, 5.896], [7.231, 2.245, 10.995], [5.923, 9.482, 13.075], [6.728, 1.001, 6.393], [0.624, 3.317, 6.141], [4.735, 5.104, 12.11], [7.742, 6.819, 9.679], [9.622, 0.824, 10.608], [6.477, 1.127, 8.021], [5.744, 0.222, 9.224], [0.644, 5.024, 11.932], [6.596, 9.882, 10.371], [5.031, 3.47, 12.078], [6.797, 8.0, 7.411], [0.792, 3.404, 9.241], [1.538, 8.068, 5.823], [9.853, 0.628, 8.091], [2.889, 5.972, 6.151], [6.051, 10.086, 5.97], [4.667, 6.265, 15.016], [1.206, 1.84, 9.484], [4.785, 4.361, 5.247], [7.072, 9.06, 15.648], [4.953, 7.894, 14.95], [5.836, 9.32, 14.696], [0.211, 0.541, 9.454], [9.567, 6.902, 5.603], [9.9, 3.809, 9.994], [7.079, 9.538, 11.925], [7.49, 6.549, 11.252], [9.976, 4.324, 5.571], [4.895, 9.647, 8.291], [7.15, 6.618, 8.204], [6.222, 2.207, 5.41], [7.892, 6.053, 17.594], [1.33, 7.007, 10.289], [7.487, 4.775, 5.138], [0.604, 3.731, 7.695], [3.409, 4.463, 6.13], [5.507, 8.925, 6.973], [6.265, 3.812, 5.696], [5.668, 2.628, 10.825], [5.994, 5.977, 11.553], [0.049, 7.833, 7.992], [9.345, 2.865, 12.306], [2.859, 7.511, 6.591], [8.546, 5.404, 11.742], [9.984, 9.557, 5.992], [8.053, 0.26, 12.436], [9.77, 0.587, 6.484], [9.887, 3.977, 22.972], [2.894, 9.228, 22.979], [8.137, 10.641, 23.457], [4.638, 1.582, 24.986], [1.153, 5.124, 21.331], [4.597, 1.091, 19.502], [2.886, 3.654, 20.816], [6.389, 2.728, 24.56], [1.084, 7.863, 21.146], [4.687, 7.825, 21.204], [4.643, 9.273, 24.937], [1.232, 1.048, 19.504], [5.823, 5.579, 15.91], [2.89, 6.506, 23.169], [8.14, 6.832, 24.981], [9.966, 7.634, 19.234], [8.139, 5.391, 23.456], [2.89, 3.978, 22.975], [9.874, 10.517, 19.447], [6.392, 3.975, 22.973], [4.639, 10.64, 23.46], [8.155, 7.877, 20.99], [9.889, 9.226, 22.975], [8.332, 6.395, 19.512], [1.141, 6.832, 24.984], [6.388, 1.254, 23.172], [8.14, 1.583, 24.982], [1.848, 0.21, 12.435], [1.196, 6.433, 19.641], [1.197, 10.595, 17.206], [9.888, 2.729, 24.557], [4.641, 4.023, 24.931], [2.911, 5.069, 19.465], [2.892, 7.977, 24.561], [2.89, 1.255, 23.171], [1.139, 1.583, 24.984], [4.641, 6.83, 24.982], [6.38, 10.258, 19.308], [8.585, 1.522, 17.616], [4.692, 5.071, 21.335], [1.139, 10.642, 23.46], [4.64, 5.391, 23.455], [9.898, 9.007, 20.841], [6.318, 7.536, 19.234], [6.367, 3.702, 20.773], [4.557, 6.389, 19.755], [8.081, 5.111, 21.228], [11.358, 2.147, 15.16], [5.784, 2.167, 16.103], [6.39, 7.978, 24.557], [2.89, 2.728, 24.559], [1.139, 9.274, 24.935], [6.384, 8.934, 20.869], [4.649, 10.382, 21.256], [8.317, 2.614, 20.641], [9.889, 1.252, 23.169], [2.892, 9.01, 20.91], [6.388, 9.226, 22.972], [7.984, 0.958, 19.524], [8.075, 10.388, 21.315], [6.39, 6.503, 23.167], [0.994, 2.578, 20.839], [8.137, 9.274, 24.932], [4.679, 2.555, 20.999], [8.14, 4.025, 24.933], [4.678, 0.659, 17.338], [1.136, 4.025, 24.93], [1.139, 5.393, 23.457], [9.89, 7.978, 24.56], [9.89, 6.505, 23.169], [1.181, 10.41, 21.284], [9.922, 3.852, 20.91], [6.826, 3.962, 17.251], [3.015, 6.459, 16.982], [9.973, 5.104, 19.387], [9.066, 3.583, 17.024], [11.248, 9.748, 16.532], [4.537, 5.491, 13.648], [10.55, 2.425, 18.237], [10.835, 8.915, 15.85], [3.141, 6.19, 15.688], [1.708, 2.759, 15.676], [5.217, 1.061, 16.268], [6.135, 4.927, 19.188], [2.891, 7.582, 19.533], [6.452, 7.475, 17.01], [2.88, 10.304, 19.349], [6.348, 2.351, 19.081], [2.06, 1.354, 12.462], [2.918, 2.284, 19.244], [1.878, 6.428, 17.473], [2.574, 3.35, 16.183], [5.088, 0.233, 15.186], [9.431, 2.521, 17.601], [2.268, 2.5, 12.487]]}, "notes_on_the_results": {"known_limit": "Where our DFT code holds a lanthanide's 4f shell in the core, it uses pslibrary's PAW files with an added f projector. That projector was set by agreement with VASP, so a repeat in VASP isn't wholly independent. "}, "run_times": ["melt and quench of 2 cells with the learned potential PET-MAD, 64 runs (167 atoms): 2,157 to 5,094 s each on 4 vCPUs (AMD EPYC, Intel Xeon).", "r²SCAN relaxation in our DFT code, 122 runs (167 atoms): 182 to 1,385 s each on 16 vCPUs (AMD EPYC, Intel Xeon).", "HSE06 single point in our DFT code, 4 runs (167 atoms): 470 to 719 s each on 16 vCPUs (AMD EPYC).", "r²SCAN relaxation in our DFT code (167 atoms): 643 s on 16 vCPUs (AMD EPYC)."]}